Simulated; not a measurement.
{"formula": "NaHSeO4", "space_group": "P2_1/c", "property": "a calculation that gave no result", "of": {"calculation": "Bader's analysis"}, "method": {"name": "Bader's analysis, for the crystal as relaxed in r²SCAN", "program": "dft"}, "notes": ["The remaining notes are on the crystal's structure and ground state.", "The gap in r²SCAN is typically 20 to 30% too narrow, by our tests."], "structure": {"cell": {"a": 5.283, "b": 7.899, "c": 9.34, "beta": 111.83}, "sites": [["Na", "4e", -0.0028, 0.0019, 0.2954], ["H", "4e", 0.3731, 0.0366, 0.1317], ["Se", "4e", 0.4151, 0.7252, 0.5619], ["O", "4e", 0.2294, 0.6086, 0.0484], ["O", "4e", 0.2683, 0.2456, 0.8232], ["O", "4e", 0.2714, 0.5677, 0.6393], ["O", "4e", 0.3808, 0.6552, 0.3907]], "relaxed_in": "r²SCAN", "starting_structure": "a measured one from the Crystallography Open Database"}, "ground_state": {"method": "r²SCAN", "program": "dft", "energy_above_hull_meV_per_atom": 0, "magnetic_order": "none"}, "notes_on_the_results": {"notes": ["The DFT code has no result, since this run didn't finish."]}, "run_times": {"this_calculation": ["r²SCAN single point with Bader charges, stopped by an error, 3 runs (28 atoms, 112 k-points): 49 to 89 s each on 16 vCPUs (AMD EPYC), summing to 3.1 min."]}}